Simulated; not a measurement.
{"formula": "NbNi3", "space_group": "I4/mmm", "property": "plasma frequency and Fermi velocity", "method": {"name": "r²SCAN", "program": "The DFT code and BoltzTraP2 26.3.1", "known_error": "In our tests on 28 metals, its plasma frequencies missed the measured ones by 13% in the median and were mostly too high, most of all in the magnets Fe and FeSn, at 1.7 and 2.6 times the measured."}, "notes": ["BoltzTraP2 interpolated the bands from 380 irreducible k-points. The sums over the Fermi surface are at 300 K, without spin–orbit coupling. The plasma frequency is Drude's, unscreened. All electrons are taken to have one mean free path λ, which isn't calculated. Correlations that make electrons heavier are left out.", "The remaining notes are on the crystal's structure and ground state.", "A real form can lie above another if it is made at high pressure or temperature. DFT can also misrank two forms, as r²SCAN puts rutile above anatase, and hcp Co above bcc."], "structure": {"cell": {"a": 3.606, "c": 7.416}, "sites": [["Nb", "2a", 0, 0, 0], ["Ni", "2b", 0, 0, 0.5], ["Ni", "4d", 0, 0.5, 0.25]], "relaxed_in": "r²SCAN", "starting_structure": "a calculated one from the Materials Project"}, "values": {"plasma_frequency_eV": 4.25, "rms_fermi_velocity_1e5_m_per_s": 4.67, "resistivity_times_mean_free_path_1e-16_ohm_m2": 13.4, "lowest_plasma_frequency_eV": 3.55, "highest_plasma_frequency_eV": 4.57, "resistivity_times_mean_free_path_along_best_axis_1e-16_ohm_m2": 11.9, "resistivity_times_mean_free_path_along_worst_axis_1e-16_ohm_m2": 17.9}, "ground_state": {"method": "r²SCAN", "program": "dft", "energy_above_hull_meV_per_atom": 7, "magnetic_order": "none"}, "notes_on_the_results": {"notes": ["The plasma frequency is 4.57 eV in the ab plane and 3.55 along c, with a root mean square of 4.25.", "The resistivity times λ is 11.9 × 10⁻¹⁶ Ω m² in the ab plane and 17.9 along c, with a harmonic mean of 13.4.", "The remaining notes are on the crystal's structure and ground state.", "The crystal lies 7 meV per atom above another structure of this formula, a measured one (COD 1522733) in space group Pmmn."]}, "run_times": {"this_property": ["r²SCAN single point with band energies, 3 runs (4 atoms, 972 k-points): from 4 s (bands at 153 k-points) to 12 s (bands at 320 k-points) on 4 vCPUs (AMD EPYC), summing to 22 s.", "BoltzTraP2, band interpolation and Boltzmann transport, 2 runs (4 atoms, 4 bands): 7 s (153 irreducible k-points) and 7 s (380 irreducible k-points) on 4 vCPUs (AMD EPYC).", "Together these used 2.4 vCPU-minutes."]}}